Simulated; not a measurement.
{"formula": "SrAl2Ge2", "space_group": "P-3m1", "property": "Seebeck coefficient against doping and temperature", "of": {"carriers": "electrons"}, "method": {"name": "Boltzmann equation at a constant relaxation time, on HSE06's bands with spin–orbit coupling, as our own script fitted them to its levels and r²SCAN's", "program": "The DFT code and BoltzTraP2 26.3.1", "known_error": "In our tests on five undoped semimetals at 300 K, it had the wrong sign in two, and missed the measured coefficients by 8 to 79 μV/K, while it gave another, Fe₂VAl, a false gap of about 1 eV. In later tests with the DFT code on ScAs and WSi₂, whose bands overlap by over 1 eV, it had the right signs, and missed their small coefficients by up to 7 μV/K. Our only test on a doped crystal whose bands overlap by over 0.1 eV in r²SCAN was Cu₃SbSe₄, which is really a semiconductor, and there it missed measured coefficients by up to 370 μV/K."}, "notes": ["BoltzTraP2 interpolated the bands from 636 k-points that symmetry leaves distinct, and misses further points near the edges by about 1 meV.", "Each mass is that of one parabolic band with as many electrons and the same conductivity or Seebeck coefficient. Those are of the electrons alone, and count the undoped crystal's own among them.", "The values without an axis are for grains of all orientations side by side.", "While one sign of carrier conducts, the coefficient depends on how the relaxation time changes with energy, and not on its length. The second set of values has scattering in proportion to the density of states, which in doped crystals missed measurements by more, nearly always falling short, and sometimes had the wrong sign. Among undoped semimetals it had the measured sign in CoSi, NbP, NbAs, TaAs and ScAs, but on r²SCAN's bands not in Fe₂VAl.", "Doping only moves the Fermi level in the static crystal's bands, which is crude at 10²¹ per cm³. Phonon drag and polarons are left out, and whether the crystal can be so doped or so heated isn't calculated."], "caution": "Some of these results are doubtful; see the notes after them.", "structure": {"cell": {"a": 4.226, "c": 7.472}, "sites": [["Sr", "1a", 0, 0, 0], ["Al", "2d", "1/3", "2/3", 0.3762], ["Ge", "2d", "1/3", "2/3", 0.7265]], "relaxed_in": "r²SCAN", "starting_structure": "a calculated one from the Materials Project"}, "values": {"net_doping_per_cm3": [1e+18, 1e+19, 1e+20, 1e+21], "seebeck_coefficient_microvolt_per_K": {"300 K": [-77, -87, -94, -30], "600 K": [-83, -92, -128, -57], "900 K": [-86, -92, -130, -82]}, "seebeck_coefficient_with_scattering_by_density_of_states_microvolt_per_K": {"300 K": [-4, -14, -57, -14], "600 K": [-16, -22, -61, -30], "900 K": [-30, -33, -59, -46]}, "seebeck_coefficient_by_axis_microvolt_per_K": {"a": {"300 K": [-91, -99, -96, -29], "600 K": [-103, -111, -136, -57], "900 K": [-110, -115, -143, -82]}, "c": {"300 K": [17, 3, -66, -36], "600 K": [46, 36, -55, -64], "900 K": [62, 55, -17, -84]}}, "conductivity_over_relaxation_time_1e18_per_ohm_m_s": {"300 K": [5.8, 6.3, 14, 110], "600 K": [9.9, 10, 16, 100], "900 K": [16, 16, 20, 100]}, "conductivity_over_relaxation_time_by_axis_1e18_per_ohm_m_s": {"a": {"300 K": [7.6, 8.3, 19, 150], "600 K": [13, 13, 22, 140], "900 K": [20, 20, 27, 140]}, "c": {"300 K": [2.3, 2.3, 3.1, 24], "600 K": [4.1, 4.0, 4.2, 24], "900 K": [6.6, 6.5, 6.3, 24]}}, "undoped_seebeck_coefficient_microvolt_per_K": {"300 K": -75, "600 K": -82, "900 K": -85}, "undoped_seebeck_coefficient_with_scattering_by_density_of_states_microvolt_per_K": {"300 K": -3, "600 K": -16, "900 K": -29}, "undoped_seebeck_coefficient_by_axis_microvolt_per_K": {"a": {"300 K": -90, "600 K": -102, "900 K": -109}, "c": {"300 K": 18, "600 K": 47, "900 K": 62}}, "undoped_conductivity_over_relaxation_time_1e18_per_ohm_m_s": {"300 K": 5.8, "600 K": 9.9, "900 K": 15}, "undoped_conductivity_over_relaxation_time_by_axis_1e18_per_ohm_m_s": {"a": {"300 K": 7.5, "600 K": 13, "900 K": 20}, "c": {"300 K": 2.3, "600 K": 4.1, "900 K": 6.6}}, "undoped_carriers_of_each_sign_per_cm3": {"300 K": 2.8e+19, "600 K": 5.1e+19, "900 K": 8.5e+19}, "fermi_level_above_the_conduction_band_bottom_eV": {"300 K": [0.02, 0.03, 0.08, 0.37], "600 K": [0.0, 0.01, 0.07, 0.36], "900 K": [-0.01, 0.0, 0.05, 0.35]}, "conductivity_mass_in_electron_masses": {"300 K": [0.23, 0.23, 0.24, 0.27], "600 K": [0.24, 0.24, 0.24, 0.27], "900 K": [0.25, 0.25, 0.25, 0.27]}, "seebeck_mass_in_electron_masses": {"300 K": [0.91, 0.91, 0.92, 0.99], "600 K": [0.92, 0.92, 0.92, 0.97], "900 K": [0.93, 0.93, 0.93, 0.96]}, "highest_power_factor_over_relaxation_time_1e10_W_per_m_K2_s": {"300 K": 13, "600 K": 40, "900 K": 73}, "doping_at_that_power_factor_per_cm3": {"300 K": 2e+20, "600 K": 4e+20, "900 K": 6e+20}, "seebeck_coefficient_at_that_power_factor_microvolt_per_K": {"300 K": -77, "600 K": -97, "900 K": -103}, "with_a_coefficient_of_at_least_100_microvolt_per_K": {"highest_power_factor_over_relaxation_time_1e10_W_per_m_K2_s": {"300 K": 11, "600 K": 40}, "doping_at_that_power_factor_per_cm3": {"300 K": 7e+19, "600 K": 3e+20}, "seebeck_coefficient_at_that_power_factor_microvolt_per_K": {"300 K": -100, "600 K": -101}}, "overlap_of_these_bands_eV": 0.13}, "ground_state": {"method": "r²SCAN", "program": "dft", "energy_above_hull_meV_per_atom": 0, "magnetic_order": "none"}, "notes_on_the_results": {"notes": ["The bands are r²SCAN's, corrected by a fit to HSE06's own levels at 59 k-points. Near the edges the fit misses a point that is left out of it by about 2 meV, on average.", "The bands have an overlap of 0.13 eV, against an overlap of 0.22 eV in r²SCAN with spin–orbit coupling. A narrow gap or an overlap can change much with the method, and these results with it.", "Within 0.3 eV of their bottom, the conduction bands have minima at M (3 valleys). Valleys with a barrier of under 15 meV between them count as one.", "If the real crystal has a gap, even HSE06 may leave it too narrow or closed, since the structure was relaxed without one, which can move the bonds that set it.", "The undoped crystal's own electrons and holes change the coefficient by 10 μV/K or more up to 10²⁰ per cm³ at 300 K, up to 10²⁰ at 600 K and up to 10²⁰ at 900 K, and the second set's often at heavier doping and lower temperature too. Those values hang on the overlap, and on giving electrons and holes the same relaxation time.", "The undoped values hang on the overlap, and the coefficient above all on the assumption that electrons and holes have the same relaxation time.", "The highest power factor is sought among the dopings of 10¹⁷ to 10²¹ per cm³ that give the coefficient the carriers' own sign, and leave the Fermi level within 0.5 eV of the overlap. At 300 and 600 K its coefficient is under 100 μV/K in size, so the carriers' own conduction of heat would leave a poor thermoelectric.", "The remaining notes are on the crystal's structure and ground state.", "Learned potentials relaxed some other structures of this formula and put them higher, and DFT didn't calculate them, so one may still be lower.", "The ground state's bands, in r²SCAN, touch or overlap only slightly, and that functional can close a real gap."]}, "run_times": {"this_property": ["r²SCAN+SOC single point with band energies, 7 runs (5 atoms, 576 k-points): from 8 s (bands at 44 k-points) to 21 s (bands at 254 k-points) on 16 vCPUs (AMD EPYC), summing to 87 s.", "Gaussian-process model of a hybrid's correction to the bands, 3 runs: 1 to 2 s each on 4 vCPUs (AMD EPYC), summing to 5 s.", "HSE06+SOC single point with band energies, 2 runs (5 atoms, 75 k-points, light settings): 3.7 min (bands at 20 k-points) and 4.8 min (bands at 27 k-points) on 16 vCPUs (AMD EPYC).", "BoltzTraP2, band interpolation and Boltzmann transport (5 atoms, 5 bands, 636 irreducible k-points): 38 s on 4 vCPUs (AMD EPYC).", "BoltzTraP2, band interpolation and search for valleys (5 atoms, 5 bands, 636 irreducible k-points): 33 s on 4 vCPUs (AMD EPYC).", "Together these used 2.7 vCPU-hours."]}}